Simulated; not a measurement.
{"formula": "In2TiO5", "space_group": "Pnma", "property": "Seebeck coefficient against doping and temperature", "of": {"carriers": "electrons"}, "method": {"name": "Boltzmann equation at a constant relaxation time, on r²SCAN's bands with spin–orbit coupling", "program": "The DFT code and BoltzTraP2 26.3.1", "known_error": "In our only tests with gaps over 1 eV in r²SCAN, on three oxides and TiCoSb, whose gaps reach 2.2 eV, it fell short of all 14 measured coefficients, typically by a third. Our checks add no k-points between the lines that a note describes, so a value can occasionally be off by several times what they show, above all where many bands cross near an edge, as in a supercell."}, "notes": ["Each mass is that of one parabolic band with as many electrons and the same conductivity or Seebeck coefficient.", "The values without an axis are for grains of all orientations side by side.", "While one sign of carrier conducts, the coefficient depends on how the relaxation time changes with energy, and not on its length. The second set of values has scattering in proportion to the density of states, which in doped crystals missed measurements by more, nearly always falling short, and sometimes had the wrong sign.", "The highest power factor is sought among the dopings of 10¹⁷ to 10²¹ per cm³ that give the coefficient the carriers' own sign, and leave the Fermi level within 0.5 eV of the gap.", "Doping only moves the Fermi level in the static crystal's bands, which is crude at 10²¹ per cm³. Phonon drag and polarons are left out, and whether the crystal can be so doped or so heated isn't calculated.", "The remaining notes are on the crystal's structure and ground state.", "The gap in r²SCAN is typically 20 to 30% too narrow, by our tests."], "caution": "Some of these results are doubtful; see the notes after them.", "values": {"net_doping_per_cm3": [1e+18, 1e+19, 1e+20, 1e+21], "seebeck_coefficient_microvolt_per_K": {"300 K": [-346, -163, -46, null], "600 K": [-437, -244, -88, null], "900 K": [-491, -296, -124, null]}, "seebeck_coefficient_with_scattering_by_density_of_states_microvolt_per_K": {"300 K": [-301, -124, -25, null], "600 K": [-388, -197, -53, null], "900 K": [-439, -244, -79, null]}, "seebeck_coefficient_by_axis_microvolt_per_K": {"a": {"300 K": [-346, -162, -45, null], "600 K": [-436, -244, -87, null], "900 K": [-490, -295, -123, null]}, "b": {"300 K": [-347, -163, -46, null], "600 K": [-438, -245, -89, null], "900 K": [-492, -297, -125, null]}, "c": {"300 K": [-346, -162, -45, null], "600 K": [-437, -244, -89, null], "900 K": [-491, -296, -124, null]}}, "conductivity_over_relaxation_time_1e18_per_ohm_m_s": {"300 K": [0.086, 0.85, 7.7, null], "600 K": [0.083, 0.82, 7.6, null], "900 K": [0.08, 0.79, 7.4, null]}, "conductivity_over_relaxation_time_by_axis_1e18_per_ohm_m_s": {"a": {"300 K": [0.094, 0.93, 8.4, null], "600 K": [0.09, 0.89, 8.2, null], "900 K": [0.086, 0.85, 7.9, null]}, "b": {"300 K": [0.087, 0.86, 7.9, null], "600 K": [0.084, 0.83, 7.7, null], "900 K": [0.08, 0.8, 7.5, null]}, "c": {"300 K": [0.078, 0.77, 6.9, null], "600 K": [0.075, 0.74, 6.8, null], "900 K": [0.072, 0.71, 6.7, null]}}, "fermi_level_above_the_conduction_band_bottom_eV": {"300 K": [-0.04, 0.04, 0.23, null], "600 K": [-0.13, 0.0, 0.22, null], "900 K": [-0.25, -0.06, 0.2, null]}, "conductivity_mass_in_electron_masses": {"300 K": [0.33, 0.33, 0.36, null], "600 K": [0.34, 0.34, 0.37, null], "900 K": [0.35, 0.36, 0.38, null]}, "seebeck_mass_in_electron_masses": {"300 K": [0.32, 0.32, 0.33, null], "600 K": [0.32, 0.32, 0.34, null], "900 K": [0.33, 0.33, 0.34, null]}, "highest_power_factor_over_relaxation_time_1e10_W_per_m_K2_s": {"300 K": 2.3, "600 K": 6.4, "900 K": 11}, "doping_at_that_power_factor_per_cm3": {"300 K": 2e+19, "600 K": 4e+19, "900 K": 8e+19}, "seebeck_coefficient_at_that_power_factor_microvolt_per_K": {"300 K": -134, "600 K": -134, "900 K": -138}, "gap_of_these_bands_eV": 2.75}, "structure": {"cell": {"a": 7.277, "b": 3.5, "c": 14.955}, "sites": [["In", "4c", 0.0999, 0.25, 0.0835], ["In", "4c", 0.1725, 0.25, 0.7395], ["Ti", "4c", 0.1088, 0.25, 0.4222], ["O", "4c", 0.2411, 0.25, 0.3195], ["O", "4c", 0.3464, 0.25, 0.4957], ["O", "4c", 0.3714, 0.25, 0.1487], ["O", "4c", 0.4264, 0.25, 0.9545], ["O", "4c", 0.4391, 0.25, 0.6756]], "relaxed_in": "r²SCAN", "starting_structure": "a calculated one from the Materials Project"}, "ground_state": {"method": "r²SCAN", "program": "dft", "energy_above_hull_meV_per_atom": 0, "magnetic_order": "none"}, "notes_on_the_results": {"notes": ["The bands have a gap of 2.75 eV, against a gap of 2.75 eV without spin–orbit coupling.", "The sums count the calculated bands' states within 1.2 eV of the band edges, with BoltzTraP2's limit on the Fermi function's argument (fd._FD_XMAX) set to 60. For the second set, our script finds the mean squared velocity at each energy in bins of 0.005 meV, on up to eight randomly shifted k-meshes.", "BoltzTraP2 interpolated the bands from 531 k-points that symmetry leaves distinct, and misses further points near the edges by about 3 meV. The crystal's lattice planes lie up to 15.0 Å apart, so each k-point near a band edge was put on a line of 16 across the zone, at right angles to those planes. As a check, the sums were repeated with lines of half as many, and with a Fourier series that is smoother from one line to the next, each time with other random shifts. That changes the given tables of Seebeck coefficients and conductivities by 3% or less, with a coefficient's size taken as at least 86 μV/K and at most 500.", "A null Seebeck coefficient at one doping is where the Fermi level would lie over 0.5 eV beyond the gap, which wasn't calculated."]}, "run_times": {"this_property": ["r²SCAN+SOC single point with band energies, 6 runs (32 atoms, 30 k-points): from 40 s (bands at 30 k-points) to 4.0 min (bands at 140 k-points) on 16 vCPUs, summing to 13 min.", "BoltzTraP2, band interpolation and Boltzmann transport, 3 runs (32 atoms, 27 bands): from 21 s (290 irreducible k-points) to 39 s (531 irreducible k-points) on 4 vCPUs (AMD EPYC), summing to 96 s.", "Together these used 3.5 vCPU-hours."]}}